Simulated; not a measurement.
{"formula": "HfTiRu2", "space_group": "P4/mmm", "property": "relaxed structure and formation energy", "method": {"name": "r²SCAN", "program": "dft", "known_error": "On alloys and other crystals with few anions or none in our tests, it missed measured formation enthalpies by 0.05 eV per atom and volumes by 1.5% on average. Its competing phases and elements may have used any of our builds. Put on one zero, their energies agreed within 0.13 meV per atom in nine of ten, but about one magnetic run in fifty ended in another state."}, "notes": ["A learned potential took the relaxation's first steps, and DFT finished it. No distortion of lower symmetry was looked for, except any that an order of spins or orbitals brings, so the crystal may be unstable against one.", "The values with spin–orbit coupling rest on a further run, with no atom moved. All the others leave it out.", "The hull is built from a list of measured and predicted phases of these elements, in the same method. Most of those were relaxed by a learned potential and then loosely by DFT, which in a few left the potential's cell as it was.", "In our tests the cohesive energies of 22 transition metals missed by 0.4 eV per atom on average, and a compound carries its elements' errors in proportion.", "The states at the Fermi level are averaged over about 0.1 eV.", "The formation energy is relative to hcp Hf, ω-Ti (lower in r²SCAN than its usual form) and hcp Ru.", "Our list of phases has no other structure of this formula, so none was compared.", "The relaxed crystal is itself among the listed phases, one from the Materials Project."], "structure": {"cell": {"a": 3.151, "c": 6.305}, "sites": [["Hf", "1a", 0, 0, 0], ["Ti", "1b", 0, 0, 0.5], ["Ru", "2h", 0.5, 0.5, 0.2612]], "relaxed_in": "r²SCAN", "before_relaxation": {"source": "a calculated one from the Materials Project", "space_group": "P4/mmm", "cell": {"a": 3.187, "c": 6.283}, "sites": [["Hf", "1a", 0, 0, 0], ["Ti", "1b", 0, 0, 0.5], ["Ru", "2h", 0.5, 0.5, 0.2604]]}}, "values": {"formation_energy_eV_per_atom": -0.822, "energy_above_hull_meV_per_atom": 30, "cohesive_energy_eV_per_atom": 6.73, "band_gap_eV": 0.0, "states_at_fermi_level_per_eV_per_atom": 0.19, "unenhanced_sommerfeld_coefficient_mJ_per_K2_per_mol_of_atoms": 0.45, "density_g_per_cm3": 11.37, "volume_Å3_per_atom": 15.65, "magnetic_order": "none", "formation_energy_with_spin_orbit_eV_per_atom": -0.826, "band_gap_with_spin_orbit_eV": 0.0, "states_at_fermi_level_with_spin_orbit_per_eV_per_atom": 0.19, "dimensions_of_bonding": 3, "is_polar": false, "nearest_neighbours_Å": {"Ti–Ru": 2.69, "Hf–Ru": 2.77}, "neighbours": {"Hf": "8 Ru at 2.77 Å, 4 Hf at 3.15 Å and 2 Ti at 3.15 Å", "Ti": "8 Ru at 2.69 Å, 4 Ti at 3.15 Å and 2 Hf at 3.15 Å", "Ru": "4 Ti at 2.69 Å, 4 Hf at 2.77 Å and 5 Ru (1 at 3.01 and 4 at 3.15 Å)"}, "lowest_mixture_of_other_formulas": [{"formula": "HfRu", "space_group": "Pm-3m", "share_of_atoms": 0.5, "formation_energy_eV_per_atom": -0.864, "structure_is_from": "the Materials Project"}, {"formula": "TiRu", "space_group": "Pm-3m", "share_of_atoms": 0.5, "formation_energy_eV_per_atom": -0.839, "structure_is_from": "the Materials Project"}], "energy_above_that_mixture_meV_per_atom": 30}, "notes_on_the_results": {"notes": ["No lower state came from starting with parallel spins.", "Its electrons could fill whole bands, but these overlap the next by at least 1.35 eV."]}, "run_times": {"relaxation_and_ground_state": ["r²SCAN single point, 4 runs (4 atoms): from 4 s (150 k-points, spin-polarised) to 12 s (486 k-points, light settings) on 4 vCPUs, summing to 29 s.", "r²SCAN relaxation, 2 runs (4 atoms, 5 steps): 11 s (576 k-points) and 18 s (3,388 k-points) on 4 vCPUs.", "r²SCAN single point with band energies (4 atoms, 810 k-points, bands at 306 k-points): 11 s on 4 vCPUs (Intel Xeon Platinum 8488C).", "r²SCAN single point with density of states (4 atoms, 2,250 k-points): 11 s on 4 vCPUs (Intel Xeon 6975P-C).", "r²SCAN+SOC single point with density of states (4 atoms, 2,250 k-points): 42 s on 4 vCPUs (Intel Xeon 6975P-C).", "Together these used 8.1 vCPU-minutes."]}}